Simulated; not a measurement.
{"formula": "Pb3As2Te2S4", "space_group": "R-3m", "property": "refractive index and optical absorption", "method": {"name": "r²SCAN+rVV10 by independent particles, moved to HSE06's gap, without excitons, local fields, phonons or spin–orbit coupling", "program": "dft", "known_error": "In our tests on 54 crystals with direct gaps over 1.2 eV, it missed the refractive index measured below the gap by 3% on average, while Abbe numbers were about a quarter too high, and absorption near the edge was often only half the measured."}, "notes": ["Local fields would lower the index and the absorption most for light polarised perpendicular to its layers. In our tests on four layered semiconductors, that index less the one within the layers was 0.2 to 0.6 too high, so a large birefringence may be half the real one, and a small one many times too small or of the wrong sign. If p, d or f levels of Pb and Te form a band edge, spin–orbit coupling mixes them, which can brighten a weak or forbidden transition, though not one that parity forbids, and can shrink the spread between polarisations.", "The onsets share the error of HSE06's gap. In our tests on 56 compounds of Tl, Pb or Bi, HSE06 without spin–orbit coupling missed the measured gap by 0.5 eV on average, and was usually too wide.", "Coordinates of k are in the reciprocal axes of the conventional cell.", "The remaining notes are on the crystal's structure and ground state.", "The ground state's two gaps alone don't show whether spin–orbit coupling has inverted the bands.", "Without spin–orbit coupling, the gap in r²SCAN+rVV10 of a compound of Pb, Bi or Po can be far wider than the real one, as it is in PbTe and Bi₂Te₃.", "With spin–orbit coupling a gap in r²SCAN+rVV10 is usually too narrow, unless the bands are inverted, so it needn't be nearer the real one than the gap without."], "caution": "Some of these results are doubtful; see the notes after them.", "values": {"refractive_index_at_long_wavelengths": 4.55, "electronic_permittivity": 20.7, "refractive_index_at_589_nm": 5.91, "refractive_index_at_589_nm_by_polarisation": {"across c": 6.08, "along c": 5.61}, "birefringence_at_long_wavelengths": 0.253, "birefringence_at_589_nm": 0.466, "abbe_number": null, "onset_of_direct_absorption_at_1_per_μm_eV": 0.84, "onset_above_band_gap_eV": 0.22, "onset_of_direct_absorption_at_10_per_μm_eV": 1.53, "direct_absorption_at_589_nm_per_μm": 49, "efficiency_of_an_ideal_solar_cell_0.5_μm_thick_by_direct_absorption_percent": 17.2}, "structure": {"cell": {"a": 4.052, "c": 60.168}, "sites": [["Pb", "3a", 0, 0, 0], ["Pb", "6c", 0, 0, 0.2739], ["As", "6c", 0, 0, 0.4474], ["Te", "6c", 0, 0, 0.1935], ["S", "6c", 0, 0, 0.0884], ["S", "6c", 0, 0, 0.3629]], "relaxed_in": "r²SCAN+rVV10", "starting_structure": "a calculated one, made by putting other elements into a structure from the Materials Project or the Crystallography Open Database and relaxing it with the learned potential PET-OMat"}, "ground_state": {"method": "r²SCAN+rVV10", "program": "dft", "energy_above_hull_meV_per_atom": 37, "magnetic_order": "none"}, "notes_on_the_results": {"notes": ["Every transition is moved up by 0.18 eV, which makes the least direct gap 0.61 eV, as in HSE06. That is also its band gap.", "The transition across r²SCAN+rVV10's least direct gap, at the zone-boundary point k = (0, 0, 1.5), is weak: its Kane energy 2|p|²/m is 1.00 eV, as a mean over polarisations (0.00 across c and 3.0 along c). The first transition at that point whose mean Kane energy is 1 eV or more lies 0.73 eV higher.", "Some polarisation reaches 1 per μm at 0.66 eV, and at 0.86 eV all of them do, a spread of 0.20 eV. By axis, it is first reached at 0.86 eV across c and 0.66 eV along c.", "Up to 8 eV, the mean ε₂, smoothed by 0.1 eV, has a peak of 40 at 2.7 eV.", "Light of 589 nm lies above the direct gap, so the index there is the real part of a complex one, which we haven't tested and which can change fast with the wavelength. The mean index doesn't rise from 656 nm to 486, where it is 6.15 and 5.27, so it has no Abbe number.", "Sunlight (AM1.5G) offers 61.8 mA/cm² above the band gap of 0.61 eV, of which a film 500 nm thick on a mirror, with no reflection at its front, absorbs 55.3. With only the radiative loss of a perfect absorber with that gap, a film's efficiency would be 17.2%.", "Spin–orbit coupling, which is left out, narrows the least direct gap by 0.19 eV, and may move the onsets by as much. A solar cell's efficiency could be far from this one.", "Spin–orbit coupling may invert these bands, which would make this spectrum's edge false."]}, "run_times": {"this_property": ["HSE06 single point with band energies (11 atoms, 64 k-points, bands at 3 k-points): 39 s on 16 vCPUs (Intel Xeon).", "r²SCAN+rVV10 single point with independent-particle optics (11 atoms, 169 k-points, 116 bands, k·p interpolation between the k-points): 49 s on 4 vCPUs (Intel Xeon).", "r²SCAN+rVV10 single point with independent-particle optics (11 atoms, 169 k-points, 1 k-point for the optics, 15 empty bands): 46 s on 4 vCPUs (Intel Xeon).", "Together these used 17 vCPU-minutes."]}}